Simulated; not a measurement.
{"formula": "BaCaMgSbP", "space_group": "Cmc2_1", "property": "point defect", "of": {"defect": "Mg vacancy"}, "method": {"name": "HSE06 supercell at one k-point, with the atoms held where r²SCAN+rVV10 left them after a search in PBEsol, and corrected for its size", "program": "VASP 6.6.1, with our DFT code for the band gap and the permittivities, and pydefect 0.10.1 for the correction"}, "notes": ["Charges from +4 to −2 were calculated, in a supercell of 50 atoms whose images lie 11.8 Å apart. There, at one mean-value k-point, away from Γ, VASP relaxed 29 defect structures with PBEsol, and then, with r²SCAN+rVV10, the best at each charge that the defect held. A relaxation stops, often at its first step in the second functional, once it is predicted to gain under 4 meV more in the first or 8 meV in the second, and that gain is counted. One that runs out of steps may have up to 50 meV left. The size correction (after Kumagai and Oba) uses a static permittivity of 13.8 to 16.6 by axis.", "The remaining notes are on the crystal's structure and ground state.", "Without spin–orbit coupling, a narrow gap in r²SCAN+rVV10 of a compound of Sb, Te, Hg or Tl can be too wide as well as too narrow."], "caution": "Some of these results are doubtful; see the notes after them.", "values": {"host_band_gap_eV": 1.3, "stable_charges": [3, 2, -2], "further_charges_may_be_stable": true, "transition_levels": [{"charges": "+3/+2", "above_valence_band_eV": 0.09, "below_conduction_band_eV": 1.21}, {"charges": "+2/-2", "above_valence_band_eV": 0.2, "below_conduction_band_eV": 1.1}]}, "structure": {"cell": {"a": 4.514, "b": 17.364, "c": 7.668}, "sites": [["Ba", "4a", 0, 0.2166, 0], ["Ca", "4a", 0, 0.0333, 0.3654], ["Mg", "4a", 0, 0.4073, 0.1951], ["Sb", "4a", 0, 0.4344, 0.5741], ["P", "4a", 0, 0.1574, 0.6087]], "relaxed_in": "r²SCAN+rVV10", "starting_structure": "a calculated one from the Open Quantum Materials Database"}, "ground_state": {"method": "r²SCAN+rVV10", "program": "our DFT code", "energy_above_hull_meV_per_atom": 21, "magnetic_order": "none"}, "notes_on_the_results": {"notes": ["VASP then ran HSE06 on six of the defect's structures and on the perfect cell, with the atoms held. Those are the states that were stable in r²SCAN or might become so, and the hybrid hasn't tested any other charge. The valence-band top is the perfect cell's highest level, moved by r²SCAN's step from its k-point to the true top, and the gap of 1.3 eV is HSE06's by our DFT code. These values leave out spin–orbit coupling, which narrows the ground state's gap by 0.08 eV.", "As the Fermi level rises through the gap, the defect's charge goes from +3 to +2, then −2. (+3/+2) lies 0.09 eV above the valence-band top and 1.21 eV below the conduction-band bottom. (+2/−2) lies 0.20 eV above the valence-band top and 1.10 eV below the conduction-band bottom. It takes more than one electron at once (negative U), and there the charge +1 lies 0.41 eV higher, 0 lies 0.22 eV higher by a hydrogen-like estimate and −1 lies 0.06 eV higher by a hydrogen-like estimate.", "Counting from the valence-band top, the study from r²SCAN+rVV10's energies, in the same gap, has (+3/+2) at 0.08 eV; (+2/−2) at 0.16 eV.", "At a charge of −2, its 2 nearest P (at first 2.61 Å away) move about 0.2 Å outwards, and its 2 nearest Sb (at first 2.90 to 2.94 Å away) move about 0.15 Å outwards. At a charge of +2, one Sb atom nearby moves 3.0 Å, into the empty site, and then has 2 P at 2.79 to 2.86 Å and 1 Sb at 3.04 Å. At a charge of +3, with one unpaired electron and 68% of the atoms' spin on two P and one Sb, one Sb atom nearby moves 2.8 Å, into the empty site, and then has 2 P at 2.69 to 2.75 Å and 1 Sb at 3.01 Å.", "At a charge of 0 or above, the vacancy's holes can bond the anions around it in many ways. So further starting structures brought those anions together, or moved one towards the empty site. The most promising new structures, if any, were also relaxed in r²SCAN+rVV10, and count where it finds them clearly lower. A still lower one isn't ruled out. That near the valence-band top, and at so high a charge, (+3/+2) and (+2/−2) may not lie in the gap at all, given the error of the correction for the cell's size.", "At a charge of +2 and +3 it has in effect become Sb on Mg's site beside a vacancy of Sb. No barrier to that change was calculated, so a plain vacancy may persist, with other levels. Only the nearest neighbours are listed, so longer bonds may be left out."], "on_the_method": {"known_error": "This sort of defect wasn't checked systematically, but donors' levels deeper than 0.1 eV were 0.3 eV from measured ones on average, and anion vacancies' 0.5 eV."}}, "run_times": {"this_property": ["Our DFT code, r²SCAN single point, 2 runs (10 atoms): 9 s (36 k-points) and 18 s (160 k-points) on 4 vCPUs (AMD EPYC).", "Our DFT code, r²SCAN single point with band energies, 2 runs (10 atoms, 36 k-points): 15 s (bands at 17 k-points) and 26 s (bands at 62 k-points) on 4 vCPUs (AMD EPYC).", "Our DFT code, HSE06 single point with band energies (10 atoms, 48 k-points, bands at 1 k-point): 1.9 min on 16 vCPUs (Intel Xeon).", "Our DFT code, r²SCAN single point with band energies (10 atoms, 80 k-points, bands at 4 k-points): 23 s on 4 vCPUs (Intel Xeon).", "Our DFT code, r²SCAN DFPT Γ-point phonons, permittivity and Born charges with their ground state (10 atoms, 80 k-points, 270-point k-mesh for the density and further k-points of its own for the field's response): 2.5 min on 16 vCPUs (Intel Xeon).", "pydefect, finite-size charge corrections, 32 runs: 2 to 3 s each on 4 vCPUs, summing to 81 s.", "Its runs, timed or not, include those on the perfect crystal, and the semilocal search for the defect's structures."]}}